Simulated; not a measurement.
{"material": "amorphous SiO₂/largely crystalline HfO₂ with an oxide layer of 75% P and 25% Ta", "family": "dipole layers between amorphous silica and largely crystalline hafnia", "design": {"dopant": "Ta", "codopant": "P", "share": 75}, "added_cations_1e14_per_cm2": {"P": 5.44, "Ta": 1.81}, "method": "Learned potentials made this structure. NEP89 quenched the two films, and PET-MAD relaxed them, and then, with every mass set to 25 u, melted the middle of the stack at 5000 K, held it at 3200 K for 4.5 ps, cooled it to 1400 K in 9 ps and then to 100 K, and relaxed it. r²SCAN at 500 eV (PAW, Γ point, dipole correction) then relaxed it for up to 12 steps, towards 0.12 eV/Å. Atoms tagged 0 stayed where the potentials put them, and those tagged 2 moved as one body. The undoped stacks' and crystalline oxides' values were calculated beforehand in the DFT code, with the same PAW files. A threshold shift is the vacuum step of a blank, which is the same stack with a layer of HfO₂, less this stack's. In trials with P alone, no chain of bonds joined the silica to the hafnia in 3 of 16 cells. The shift of such a cell is that of two separate faces with the oxide between them, and not of a bonded gate stack.", "check_against_measurements": "This method missed its check: for six elements, differences between mean shifts were 0.32 V off, where 0.25 was allowed and predicting no change gives 0.44. That supports a large change's direction, and not its size. The other quantities are unchecked.", "limits": "There is no silicon channel, gate metal or fixed charge, and the layer was put at the interface by hand. The potentials have no explicit long-range electrostatics. PET-MAD's energies favour large dipoles more than r²SCAN's do, so it probably exaggerates differences between layers. The slab's free faces can set its gap. The melt's height is fixed by an assumed volume for each oxide, which the added thickness mostly repeats.", "note": "This is one small glass. Its step scatters from glass to glass by 0.6 to 1.2 V, depending on the layer, so only the mean of many is a prediction. A state's shares are as the DFT code divides it among the atoms, and another division would give other shares.", "zero_of_the_shifts": "The blank only adds HfO₂ to HfO₂, which should shift nothing, yet its vacuum step lies 0.26 ± 0.05 V from that of the stack with no layer, for an unknown cause. So the zero of these shifts is unsure by about that much, and those from the blank were mostly more negative than the measured ones.", "r2SCAN": {"vacuum_step_hafnia_less_silica_eV": -1.586, "slab_gap_eV": 4.202, "highest_filled_state_shares": {"Si": 0.0, "O": 0.96, "Hf": 0.04, "P": 0.0, "Ta": 0.0}, "lowest_empty_state_shares": {"Si": 0.01, "O": 0.37, "Hf": 0.15, "P": 0.02, "Ta": 0.45}, "threshold_shift_V": 0.167, "largest_force_left_eV_per_angstrom": 1.15, "dopants": {"P": {"effective_coordination_number": 3.94, "oxygen_bond_angstrom": 1.532, "share_of_its_oxygens_on_Si": 0.0, "share_of_its_oxygens_on_Hf": 0.83}, "Ta": {"effective_coordination_number": 5.5, "oxygen_bond_angstrom": 1.963, "share_of_its_oxygens_on_Si": 0.3, "share_of_its_oxygens_on_Hf": 0.4}}, "Si_O_Si_bridges": 46, "oxygens_on_one_Si": 4, "O_O_bonds": 0}, "structure_from_the_learned_potentials": {"cell_angstrom": [10.5, 10.5, 30.0], "elements": "Si O O Si Si Si Si O O Si Si O Si O O O O O O Si O O Si O O O O Si O Si O Si O O O O O O Si O O O Si O Si O Si Si O Si O Si Si O O Si O O O O O O O Si O Si O O O O O O O O O Hf Hf Hf O O O Hf O Hf O Hf O Hf Hf Hf O O O Hf O O Hf Hf O O Hf Hf O O O Hf O O Hf O O Hf O O O O O Hf Hf O O Hf O O Hf O O Hf Hf O O O O O O O O O O O Hf O O O O O P O Ta O O O O O O P P O O P P O P O O O O O Ta O O O", "tags": "0001100000110101011101100110010111110111010011111000110111100100101010101212122222122221221121121121212111221112112121221122122221112112112111221111111111111111111111111111", "positions_angstrom": [[0.76, 0.581, 5.81], [4.452, 4.374, 7.976], [8.65, 3.185, 6.699], [3.944, 3.707, 12.144], [10.097, 5.205, 10.206], [4.683, 7.5, 6.51], [5.706, 1.906, 5.903], [0.191, 9.733, 6.517], [2.17, 0.05, 5.158], [8.631, 1.666, 6.11], [6.177, 7.011, 10.467], [4.602, 7.049, 10.209], [9.533, 9.768, 7.66], [1.282, 6.831, 12.221], [4.379, 6.017, 5.897], [0.661, 4.495, 11.258], [1.183, 1.844, 6.736], [1.713, 0.584, 10.846], [8.852, 5.482, 11.17], [8.101, 1.594, 11.605], [5.341, 3.475, 5.638], [5.648, 10.056, 9.192], [7.605, 4.668, 11.722], [3.704, 10.429, 7.413], [3.813, 7.754, 7.866], [4.347, 10.239, 11.45], [0.1, 6.718, 9.864], [9.352, 4.511, 7.303], [2.787, 3.875, 6.0], [1.329, 5.244, 12.576], [4.206, 8.718, 5.519], [6.226, 4.848, 14.189], [10.325, 10.074, 9.051], [6.642, 4.102, 15.558], [7.686, 3.123, 11.162], [6.914, 0.572, 11.222], [7.197, 1.58, 5.36], [6.447, 8.468, 11.179], [3.284, 4.295, 9.112], [7.62, 4.748, 13.329], [8.646, 0.603, 7.353], [4.016, 4.01, 10.532], [1.56, 3.396, 6.947], [2.054, 3.38, 8.492], [3.31, 7.216, 9.291], [2.814, 4.677, 12.734], [0.926, 7.698, 10.885], [3.299, 0.948, 11.034], [2.246, 8.174, 10.043], [7.62, 7.162, 7.658], [9.89, 1.242, 5.117], [4.726, 0.668, 8.443], [5.837, 9.936, 10.814], [3.516, 2.127, 12.145], [8.622, 8.436, 7.655], [0.197, 10.487, 10.58], [7.115, 6.879, 9.157], [3.868, 1.44, 9.578], [5.178, 4.017, 13.182], [9.582, 4.357, 8.899], [0.354, 4.46, 6.668], [0.157, 9.045, 11.353], [4.675, 0.869, 5.183], [4.265, 4.461, 6.352], [9.549, 1.049, 11.075], [3.661, 10.243, 5.788], [2.601, 5.768, 9.178], [8.454, 5.859, 7.074], [2.462, 8.584, 18.19], [5.608, 1.663, 7.52], [6.363, 5.626, 11.281], [6.298, 7.531, 6.771], [3.39, 0.576, 18.819], [6.504, 1.507, 24.881], [9.562, 3.356, 19.114], [5.066, 1.506, 23.355], [10.113, 7.026, 17.141], [10.321, 5.001, 23.351], [6.178, 10.254, 23.068], [8.948, 5.0, 24.819], [3.652, 6.761, 22.875], [10.316, 1.505, 23.352], [0.74, 0.25, 19.532], [5.063, 8.507, 23.36], [3.65, 10.259, 22.872], [7.651, 10.254, 24.453], [8.91, 3.245, 22.867], [3.044, 6.347, 20.726], [7.654, 6.753, 24.453], [7.654, 3.25, 24.451], [9.505, 8.81, 16.34], [4.993, 2.841, 19.186], [3.692, 8.511, 24.833], [7.931, 4.708, 16.932], [4.696, 1.548, 21.287], [8.904, 6.755, 22.868], [3.704, 10.423, 20.693], [9.069, 6.859, 20.482], [1.252, 8.506, 24.88], [7.27, 4.87, 20.412], [2.401, 6.755, 24.457], [8.536, 3.371, 20.745], [6.187, 3.254, 23.06], [0.632, 4.994, 17.115], [10.221, 1.855, 21.136], [3.443, 3.238, 20.76], [0.937, 3.253, 23.06], [6.509, 5.002, 24.88], [0.587, 4.642, 19.298], [7.194, 1.845, 20.083], [6.284, 5.896, 17.638], [2.403, 3.253, 24.454], [10.267, 8.3, 21.248], [1.989, 4.656, 21.108], [0.93, 6.755, 23.067], [2.712, 8.543, 20.853], [0.928, 10.256, 23.066], [5.576, 4.978, 19.289], [2.399, 10.256, 24.457], [8.944, 8.505, 24.823], [0.887, 10.454, 16.78], [5.963, 7.471, 16.377], [3.694, 1.506, 24.829], [3.659, 3.252, 22.871], [2.744, 0.79, 16.974], [6.179, 6.756, 23.069], [1.257, 5.003, 24.88], [10.315, 8.506, 23.353], [5.07, 5.003, 23.356], [8.457, 6.46, 16.179], [5.855, 6.37, 14.691], [0.068, 2.465, 14.306], [8.9, 10.256, 22.866], [4.693, 4.845, 21.271], [2.172, 1.391, 21.238], [6.504, 8.504, 24.883], [9.816, 8.155, 18.793], [9.272, 5.803, 18.643], [1.251, 1.509, 24.881], [1.526, 2.701, 19.396], [1.008, 8.708, 19.703], [4.582, 1.185, 16.163], [3.698, 5.004, 24.825], [8.944, 1.5, 24.826], [6.27, 0.891, 17.945], [3.517, 4.917, 19.175], [5.976, 0.601, 16.329], [6.086, 9.61, 16.057], [0.698, 3.768, 15.58], [9.278, 3.413, 16.071], [8.157, 1.665, 13.218], [6.968, 1.393, 15.526], [7.302, 7.766, 20.439], [9.88, 0.05, 14.672], [6.973, 3.352, 18.134], [0.954, 1.543, 20.286], [6.359, 2.155, 18.864], [1.485, 7.472, 16.225], [6.195, 8.482, 18.299], [2.724, 8.206, 16.726], [10.006, 10.214, 16.2], [9.096, 0.828, 16.758], [6.0, 8.162, 19.753], [4.993, 6.968, 19.885], [9.911, 5.032, 21.106], [5.393, 9.286, 20.604], [3.093, 9.507, 15.989], [1.293, 6.604, 19.61], [8.912, 1.745, 14.916], [4.0, 7.327, 16.629], [0.79, 5.005, 14.12], [2.0, 2.606, 16.265]]}, "structure_after_r2SCAN": {"cell_angstrom": [10.5, 10.5, 30.0], "elements": "Si O O Si Si Si Si O O Si Si O Si O O O O O O Si O O Si O O O O Si O Si O Si O O O O O O Si O O O Si O Si O Si Si O Si O Si Si O O Si O O O O O O O Si O Si O O O O O O O O O Hf Hf Hf O O O Hf O Hf O Hf O Hf Hf Hf O O O Hf O O Hf Hf O O Hf Hf O O O Hf O O Hf O O Hf O O O O O Hf Hf O O Hf O O Hf O O Hf Hf O O O O O O O O O O O Hf O O O O O P O Ta O O O O O O P P O O P P O P O O O O O Ta O O O", "tags": "0001100000110101011101100110010111110111010011111000110111100100101010101212122222122221221121121121212111221112112121221122122221112112112111221111111111111111111111111111", "positions_angstrom": [[0.76, 0.581, 5.81], [4.452, 4.374, 7.976], [8.65, 3.185, 6.699], [3.821, 3.532, 12.058], [10.113, 5.14, 10.21], [4.683, 7.5, 6.51], [5.706, 1.906, 5.903], [0.191, 9.733, 6.517], [2.17, 0.05, 5.158], [8.631, 1.666, 6.11], [6.164, 6.959, 10.45], [4.594, 6.973, 10.177], [9.533, 9.768, 7.66], [1.163, 6.637, 12.28], [4.379, 6.017, 5.897], [0.724, 4.356, 11.136], [1.183, 1.844, 6.736], [1.616, 0.454, 10.792], [8.912, 5.358, 11.245], [7.979, 1.511, 11.523], [5.341, 3.475, 5.638], [5.564, 9.963, 9.141], [7.597, 4.574, 11.666], [3.704, 10.429, 7.413], [3.813, 7.754, 7.866], [4.268, 10.161, 11.418], [0.077, 6.664, 9.892], [9.352, 4.511, 7.303], [2.787, 3.875, 6.0], [1.277, 5.018, 12.541], [4.206, 8.718, 5.519], [6.137, 4.248, 14.066], [10.271, 10.003, 9.078], [6.638, 3.167, 15.206], [7.704, 3.056, 11.066], [6.822, 0.524, 11.019], [7.197, 1.58, 5.36], [6.382, 8.413, 11.188], [3.266, 4.293, 9.086], [7.521, 4.629, 13.262], [8.646, 0.603, 7.353], [3.952, 3.927, 10.491], [1.56, 3.396, 6.947], [2.054, 3.38, 8.492], [3.292, 7.193, 9.285], [2.83, 4.614, 12.723], [0.896, 7.588, 10.96], [3.184, 0.831, 10.978], [2.238, 8.077, 10.147], [7.62, 7.162, 7.658], [9.89, 1.242, 5.117], [4.726, 0.668, 8.443], [5.752, 9.855, 10.759], [3.23, 2.018, 12.079], [8.622, 8.436, 7.655], [0.096, 10.373, 10.619], [7.126, 6.886, 9.158], [3.824, 1.381, 9.574], [5.172, 3.551, 12.938], [9.582, 4.357, 8.899], [0.354, 4.46, 6.668], [0.108, 8.936, 11.406], [4.675, 0.869, 5.183], [4.265, 4.461, 6.352], [9.444, 0.932, 11.118], [3.661, 10.243, 5.788], [2.579, 5.757, 9.131], [8.454, 5.859, 7.074], [1.157, 7.572, 17.619], [5.608, 1.663, 7.52], [6.383, 5.545, 11.197], [6.298, 7.531, 6.771], [2.516, -0.399, 18.448], [5.635, 0.632, 24.541], [8.632, 2.704, 18.655], [4.197, 0.631, 23.015], [9.488, 6.431, 16.775], [9.453, 4.126, 23.011], [5.31, 9.38, 22.728], [8.08, 4.125, 24.479], [2.784, 5.886, 22.536], [9.447, 0.63, 23.012], [-0.182, -0.541, 19.101], [4.195, 7.632, 23.021], [2.782, 9.384, 22.532], [6.783, 9.379, 24.113], [8.042, 2.37, 22.528], [2.197, 5.518, 20.455], [6.785, 5.878, 24.113], [6.786, 2.375, 24.111], [8.842, 8.267, 16.065], [4.117, 1.961, 18.803], [2.824, 7.636, 24.493], [7.464, 3.949, 17.097], [3.846, 0.688, 20.938], [8.036, 5.88, 22.528], [2.884, 9.556, 20.352], [8.286, 6.058, 20.197], [0.383, 7.631, 24.54], [6.43, 3.99, 19.892], [1.533, 5.88, 24.117], [7.714, 2.551, 20.378], [5.318, 2.379, 22.72], [0.172, 4.439, 16.954], [9.359, 1.064, 20.728], [2.594, 2.385, 20.434], [0.069, 2.378, 22.72], [5.641, 4.126, 24.541], [-0.125, 3.903, 18.954], [6.373, 1.071, 19.654], [5.579, 5.114, 17.379], [1.534, 2.378, 24.114], [9.417, 7.518, 20.947], [1.167, 3.806, 20.838], [0.062, 5.88, 22.727], [1.886, 7.723, 20.439], [0.06, 9.381, 22.726], [4.667, 4.111, 18.879], [1.53, 9.382, 24.117], [8.076, 7.63, 24.483], [0.146, 9.975, 16.163], [5.078, 6.719, 16.211], [2.826, 0.631, 24.489], [2.791, 2.377, 22.532], [1.994, 0.063, 16.588], [5.31, 5.881, 22.729], [0.389, 4.128, 24.54], [9.447, 7.631, 23.013], [4.202, 4.128, 23.016], [7.94, 5.598, 16.026], [5.413, 5.57, 14.698], [-0.528, 1.873, 14.295], [8.032, 9.381, 22.526], [3.883, 3.942, 20.914], [1.295, 0.495, 20.839], [5.636, 7.63, 24.543], [8.94, 7.398, 18.514], [8.674, 5.093, 18.397], [0.383, 0.634, 24.542], [0.658, 1.89, 19.035], [0.12, 7.941, 19.383], [3.838, 0.331, 15.743], [2.829, 4.129, 24.485], [8.076, 0.625, 24.486], [5.461, 0.046, 17.574], [2.597, 4.069, 18.853], [5.238, -0.223, 15.944], [5.331, 8.772, 15.747], [0.258, 3.181, 15.363], [8.9, 2.925, 16.052], [7.712, 1.545, 13.09], [6.24, 0.581, 15.18], [6.465, 6.849, 20.094], [8.846, -0.375, 14.376], [6.018, 2.516, 17.611], [0.089, 0.716, 19.886], [5.511, 1.341, 18.444], [0.693, 6.737, 15.44], [5.221, 7.745, 18.102], [1.814, 7.384, 16.217], [9.184, 9.711, 15.798], [8.416, 0.322, 16.556], [5.13, 7.275, 19.524], [4.129, 6.072, 19.571], [9.054, 4.169, 20.796], [4.53, 8.308, 20.488], [2.34, 8.712, 15.703], [0.425, 5.815, 19.484], [8.102, 1.485, 14.869], [3.095, 6.49, 16.332], [0.601, 4.394, 13.898], [1.539, 2.029, 16.084]]}, "run_times": ["melt and quench of 2 cells with the learned potential PET-MAD, 64 runs (172 atoms): 2,113 to 5,304 s each on 4 vCPUs (AMD EPYC, Intel Xeon).", "r²SCAN relaxation, 128 runs (172 atoms): 117 to 1,075 s each on 16 vCPUs (AMD EPYC, Intel Xeon).", "HSE06 single point, 4 runs (172 atoms): 440 to 732 s each on 16 vCPUs (AMD EPYC, Intel Xeon)."]}